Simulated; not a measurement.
{"formula": "AgGaO2", "space_group": "R-3m", "property": "the thermal expansion, the Grüneisen parameter, and the volume and bulk modulus when warm", "method": {"name": "quasi-harmonic phonons, starting from the crystal as relaxed in r²SCAN", "program": "The DFT code; the learned potential PET-OMAD; the learned potential PET-MAD; the learned potential PET-OMat", "settings": {"functional": "r2SCAN", "axes": false}, "run_in": "r²SCAN", "by_quantity": ["bulk modulus: r²SCAN, Reuss's bound at 300 K", "Grüneisen parameter: r²SCAN, quasi-harmonic to first order, at 300 K", "heat capacity: r²SCAN, quasi-harmonic to first order, at constant pressure, with the electrons' part, if any, at 300 K", "linear thermal expansion: r²SCAN, quasi-harmonic to first order, at 300 K; a mean over directions", "mean linear thermal expansion: r²SCAN, quasi-harmonic to first order; a mean over directions"], "in_general": "Phonons at a few wavevectors are calculated with the crystal pulled and pushed, after relaxing it in the chosen functional. Grüneisen's relation gives the expansion, at the volume of 0 K. Further anharmonicity and magnetic disorder are left out. For 50 simple crystals at 300 K, PBEsol and r²SCAN were typically 5–10% off measurement, and one time in ten a quarter off (Adachi, 2009; Corruccini and Gniewek, 1961; others). The DFT code gives the forces and stresses. Our own scripts take the compliance and the phonons by finite differences, and sum over the modes. Learned potentials, on structures that they relaxed, usually guide the choice of wavevectors and swelling.", "caveats": ["Learned potentials only chose its wavevectors and screened its stability.", "This first-order formula was chosen here over the full quasi-harmonic one because it matched measured expansions better, and this crystal may have been among those compared."]}, "caution": "Some of these results are doubtful; see the notes after them.", "structure": {"cell": {"a": 2.984, "c": 18.626}, "sites": [["Ag", "3a", 0, 0, 0], ["Ga", "3b", 0, 0, 0.5], ["O", "6c", 0, 0, 0.1128]], "relaxed_in": "r²SCAN", "starting_structure": "a calculated one from the Open Quantum Materials Database"}, "values": {"mean_linear_thermal_expansion_at_300_K_by_r²SCAN_in_10⁻⁶/K": 8.5, "mean_linear_thermal_expansion_from_300_to_1000_K_by_r²SCAN_in_10⁻⁶/K": 9.9, "mean_Grüneisen_parameter_at_300_K_by_r²SCAN": 1.41, "thermal_pressure_coefficient_at_300_K_by_r²SCAN_in_MPa/K": 3.87, "Reuss_bulk_modulus_at_300_K_by_r²SCAN_in_GPa": "149.7 (and 156.6 at 0 K without vibrations)", "heat_capacity_at_constant_pressure_at_300_K_by_r²SCAN_in_J/(K·mol_of_atoms)": 20.1, "volume_at_300_K_with_vibrations_by_r²SCAN_in_Å³_per_atom": "12.11 (and 11.97 without them)", "mean_linear_thermal_expansion_at_300_K_in_the_full_quasi-harmonic_approximation_by_r²SCAN_in_10⁻⁶/K": 8.8, "share_of_the_positive_part_of_the_expansion_at_300_K_that_modes_with_a_negative_Grüneisen_parameter_cancel_by_r²SCAN_in_%": 0}, "notes_on_the_results": {"notes": ["Thermal expansion, quasi-harmonic to first order, in the DFT code with r²SCAN. The phonons are frozen waves at 2 special wavevectors, in supercells of up to 16 atoms, with the crystal pulled and pushed by up to 0.8%. The wavevectors were chosen by the learned potentials PET-OMAD and PET-MAD, which give 9.0 and 9.5 × 10⁻⁶/K for the mean coefficient, on structures that the potentials relaxed and DFT didn't. In our tests such a set typically missed a denser one's mean coefficient by 1%, and one time in ten by 4%.", "At 300 K the mean linear coefficient is 8.5 × 10⁻⁶/K. The mean coefficient is 3.7 at 100 K, 6.8 at 200 K, 9.3 at 400 K, 9.7 at 500 K, 10.1 at 700 K, 10.4 at 1000 K and 10.5 at 1300 K, and averages 9.9 from 300 to 1000 K. The modes and the stiffness are kept as at 0 K, so a real crystal's coefficient usually rises further when hot.", "At 300 K the coefficient is the mean Grüneisen parameter, 1.41, times the heat capacity, 2.74 J/(K cm³), over three times the bulk modulus, 152.3 GPa by Reuss's bound, all at the volume that zero-point motion gives at 0 K. The first two multiply to the thermal pressure coefficient, by which the pressure rises at fixed volume: 3.87 MPa/K. The full quasi-harmonic approximation, which lets the crystal soften as it swells and here, as a simplification, takes each frequency as a straight line in the strain, gives 8.8 × 10⁻⁶/K, and in insulators tends to overshoot.", "The lower half of the modes, at 160 cm⁻¹ on average and with 49% of their kinetic energy on Ag, have a Grüneisen parameter of 1.35, and add 4.8 × 10⁻⁶/K to the mean coefficient. For the upper half (485 cm⁻¹, 94% on O) those are 1.51 and 3.7. In our test, a finer set of wavevectors typically moved such a parameter by under 0.1, but by up to 0.4, and a frequency by up to 6%. No mode at these wavevectors has a negative Grüneisen parameter.", "Zero-point motion changes the static crystal's volume by +0.74%, and warming to 300 K by a further +0.44%, which makes 12.11 Å³ per atom. That takes the bulk modulus from the static crystal's 156.6 GPa to 149.7. The heat capacity at 300 K is 19.9 J/(K·mol of atoms) at constant volume, and 20.1 at constant pressure.", "The calculated modes' frequencies follow, in cm⁻¹ at the volume of 0 K, with each one's Grüneisen parameter under an even pressure in brackets. At q = (1/4, 0, 1/4), which stands for 50.0% of the zone: 66 (1.10), 74 (0.21), 100 (2.08), 141 (0.79), 231 (1.57), 250 (1.11), 343 (1.69), 413 (1.47), 413 (1.78), 504 (1.41), 565 (1.30), 638 (1.20). At q = (1/4, 1/4, 3/4), which stands for 50.0% of the zone: 94 (1.92), 113 (2.42), 137 (1.14), 178 (1.27), 236 (1.12), 302 (1.45), 395 (1.78), 412 (1.64), 436 (1.73), 521 (1.25), 568 (1.24), 616 (1.25). Here q is in the reciprocal axes of the conventional cell.", "In DFT the crystal is stable at the wavevectors that were calculated, near the volume that zero-point motion gives it, and hasn't been tested elsewhere. It is stable throughout the zone in the learned potentials PET-OMAD, PET-MAD and PET-OMat, on structures that the potentials relaxed and DFT didn't. Left out are defects, melting and other changes of phase, and any anharmonicity beyond the modes' shift with strain."], "on_the_method": {"caveats": ["The wavevectors were chosen by the learned potentials PET-OMAD and PET-MAD, which give 9.0 and 9.5 × 10⁻⁶/K for the mean coefficient, on structures that the potentials relaxed and DFT didn't. In our tests such a set typically missed a denser one's mean coefficient by 1%, and one time in ten by 4%.", "For the upper half (485 cm⁻¹, 94% on O) those are 1.51 and 3.7. In our test, a finer set of wavevectors typically moved such a parameter by under 0.1, but by up to 0.4, and a frequency by up to 6%."]}}, "run_times": {"this_calculation": ["The learned potential PET-OMAD, relaxation, and quasi-harmonic phonons in supercells (4-atom unit cell): 27 s on 4 vCPUs (Intel Xeon).", "The learned potential PET-MAD, relaxation, and quasi-harmonic phonons in supercells (4-atom unit cell): 30 s on 4 vCPUs (Intel Xeon).", "The learned potential PET-OMat, relaxation, and quasi-harmonic phonons in supercells (4-atom unit cell): 26 s on 4 vCPUs (Intel Xeon).", "r²SCAN single point, 10 runs (4 atoms, 512 k-points): 5 to 8 s each on 4 vCPUs, summing to 59 s.", "r²SCAN single point, 20 runs (16 atoms): from 7 s (128 k-points) to 18 s (120 k-points) on 16 vCPUs, summing to 4.0 min.", "Together these used 73 vCPU-minutes."]}}